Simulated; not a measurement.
{"material": "amorphous Sb₂₂Ge₁₉Te₅₉", "family": "selector and phase-change alloys", "design": {"base": "Te", "second": "Sb", "second_percent": 22, "third": "Ge", "third_percent": 19, "fourth": null, "fourth_percent": 0}, "nominal_atomic_percent": {"Ge": 19.0, "Sb": 22.0, "Te": 59.0}, "method": "One cell of this glass, which learned potentials quenched from the melt and DFT then relaxed. One cell's values scatter about the glass's. The melts were cooled under a load, which was chosen to bring six trial glasses near their measured densities. So fast a quench leaves more disorder than a real glass has, and the composition may really crystallise or unmix. VASP then calculated the cells in r²SCAN+rVV10 at one k-point, without spin. A cell counts as relaxed if no force is over 0.15 eV/Å. A learned potential proposes how the ions follow a strain or a field, and directions in which it slides are pinned. That can leave one cell's modulus a fifth too high. The moduli are Voigt's averages, an upper bound. Neighbours are counted within 0.4 Å of the sum of their covalent radii but not across four-membered rings, and their means are over the atoms. The mean bond length averages each kind of bond's median. The formation energy is from the elements' crystals and molecules, whose runs had their own cutoff and k-meshes, with no correction. The electrons' responses are plain r²SCAN's. The spectrum is of independent electrons on a finer mesh, with the empty bands raised by HSE06's shift. Tauc's line is fitted where α is 100,000 to 400,000 per cm. The index is at 1550 nm, from that spectrum alone. The index leaves out the defects' absorption, below the Tauc gap or under 0.25 eV in r²SCAN. A nearly gapless cell's index can be a fifth from the others'.", "check_against_measurements": {"summary": "Against measurements on chalcogenide films and glasses, this method's mean error, and its root-mean-square error in a change, were: density 3% low and 4% (32 cases, and 1 with no value); Young's modulus 14% low and 20% (32 cases); index 7% high and 11% (18 cases); dielectric constant κ 4% high and 24% (8 cases, and 2 with no value); Tauc gap 22% low and 29% (27 cases). Over amorphous materials of all sorts, they were 1% high and 2% for 50 bond lengths, and 1% high and 13% for 53 coordination numbers. Between like materials the Tauc gap did no better than predicting no change. There were too few cases to judge dielectric constant κ. No formation energy or thermal conductivity was compared.", "properties": {"density": {"bar": "met", "least_change_taken_as_resolved": "10%"}, "Young's modulus": {"bar": "missed, with an error in a change of 20%, against a bar of 13% and 44% for predicting no change", "least_change_taken_as_resolved": "22%"}, "refractive index": {"bar": "missed, with an error in a change of 11%, against a bar of 3.5% and 22% for predicting no change", "least_change_taken_as_resolved": "13%"}, "mean bond length": {"bar": "missed, with an error in a change of 2.7% among films, against a bar of 2% and 22% for predicting no change", "least_change_taken_as_resolved": "4%"}, "mean coordination number": {"bar": "missed, with an error in a change of 13% (15% among films), against a bar of 10% and 69% for predicting no change", "least_change_taken_as_resolved": "17%"}}, "failed": {"Tauc gap, between like materials": "an error in a change of 29%, against a bar of 9% and 24% for predicting no change"}}, "atoms_in_the_cell": {"Ge": 19, "Sb": 22, "Te": 59}, "density_g_per_cm3": 5.672, "youngs_modulus_gpa": 23.409, "mean_coordination": 2.7, "mean_bond_length_angstrom": 2.788, "formation_energy_ev_per_atom": 0.027, "refractive_index": 4.967, "tauc_gap_ev": 0.567, "bulk_modulus_gpa": 17.074, "shear_modulus_gpa": 9.205, "hse06_gap_between_levels_at_gamma_ev": 0.634, "failures": ["It gave no response to a field. Its Born charges missed their sum rule by over 0.1 e an atom, as a stalled run's can, and it is left out."], "structure_from_the_learned_potential": {"cubic_cell_side_angstrom": 14.866, "positions_angstrom": {"Ge": [[8.811, 2.903, 2.579], [5.983, 11.439, 11.857], [3.49, 9.412, 4.246], [13.323, 8.186, 13.864], [14.695, 0.498, 7.288], [9.12, 13.843, 1.922], [5.757, 1.923, 12.545], [4.335, 5.246, 14.261], [11.941, 1.95, 12.137], [12.817, 12.118, 7.296], [14.683, 2.844, 6.358], [14.637, 8.561, 3.713], [3.92, 1.183, 14.054], [9.744, 6.219, 5.69], [10.178, 11.796, 0.942], [8.41, 0.411, 9.964], [0.901, 0.925, 11.308], [11.969, 3.356, 3.535], [9.27, 9.81, 11.977]], "Sb": [[3.357, 2.01, 3.289], [1.229, 4.931, 9.596], [11.267, 7.469, 8.92], [14.653, 9.201, 10.461], [2.301, 9.309, 0.469], [6.536, 3.262, 1.041], [8.805, 4.311, 12.689], [13.45, 14.488, 3.132], [7.1, 11.232, 4.994], [8.49, 2.026, 5.223], [3.323, 13.151, 5.974], [6.228, 10.966, 0.815], [2.862, 5.939, 2.281], [10.017, 5.152, 1.737], [12.79, 4.314, 7.637], [12.36, 7.611, 2.404], [7.065, 7.891, 9.041], [11.352, 10.206, 4.401], [0.376, 5.012, 12.35], [4.856, 7.551, 10.963], [3.85, 2.125, 8.195], [4.651, 9.852, 7.968]], "Te": [[13.108, 6.778, 11.675], [3.552, 6.681, 8.635], [10.466, 1.177, 1.44], [8.016, 1.77, 13.842], [4.604, 8.143, 1.846], [7.352, 13.381, 14.694], [14.465, 6.591, 0.742], [13.824, 2.995, 10.0], [2.212, 3.847, 6.633], [8.227, 6.359, 3.64], [4.715, 11.901, 3.559], [2.172, 10.374, 6.761], [12.019, 10.063, 9.785], [6.88, 9.31, 13.351], [2.131, 14.704, 8.508], [12.249, 5.75, 4.939], [11.426, 4.02, 13.817], [12.527, 14.644, 8.717], [6.057, 8.625, 5.523], [4.895, 4.403, 3.58], [5.858, 0.209, 10.61], [9.7, 2.61, 10.299], [0.688, 11.857, 9.382], [11.263, 1.691, 5.516], [7.746, 5.89, 0.162], [1.199, 10.581, 2.823], [9.888, 13.322, 10.937], [14.33, 6.703, 7.942], [2.432, 6.877, 13.062], [8.707, 10.158, 2.582], [13.859, 14.053, 14.567], [3.752, 10.158, 10.841], [2.698, 14.25, 12.651], [13.701, 9.596, 5.963], [7.564, 14.451, 3.936], [8.515, 14.692, 7.494], [11.014, 8.729, 14.792], [5.65, 4.477, 11.939], [6.443, 5.2, 7.933], [14.666, 13.415, 5.5], [2.551, 3.249, 14.793], [14.688, 10.311, 13.136], [1.01, 14.188, 1.717], [5.047, 0.465, 1.5], [9.167, 4.53, 7.606], [9.735, 8.589, 6.795], [10.472, 12.395, 5.952], [12.622, 11.743, 2.255], [3.622, 11.658, 14.583], [14.571, 2.744, 3.745], [7.794, 10.818, 9.829], [9.083, 7.219, 10.981], [2.818, 2.868, 10.96], [4.832, 0.931, 5.501], [1.552, 6.827, 4.668], [13.759, 13.342, 10.914], [5.583, 12.546, 7.577], [10.895, 14.445, 13.245], [14.403, 1.73, 13.636]]}}, "structure_relaxed_by_dft": {"cubic_cell_side_angstrom": 15.025, "positions_angstrom": {"Ge": [[8.801, 2.929, 2.505], [6.37, 11.58, 11.983], [3.702, 9.556, 4.394], [13.207, 8.049, 13.928], [14.809, 0.667, 7.318], [9.295, 13.998, 1.853], [5.547, 1.747, 12.732], [4.19, 5.113, 14.481], [11.839, 1.98, 11.972], [13.308, 12.354, 7.314], [14.836, 2.903, 6.116], [15.022, 8.709, 3.982], [3.791, 1.043, 14.406], [9.823, 6.365, 5.69], [10.368, 11.848, 1.087], [8.343, 0.384, 10.014], [0.806, 0.841, 11.917], [11.993, 3.418, 3.394], [9.727, 9.741, 12.395]], "Sb": [[3.426, 2.066, 3.417], [1.58, 5.014, 9.44], [11.392, 7.665, 9.007], [14.787, 9.323, 10.702], [2.37, 9.455, 0.54], [6.445, 3.342, 1.069], [8.563, 4.318, 12.785], [13.487, 14.486, 3.136], [7.24, 11.364, 5.206], [8.588, 2.097, 5.216], [3.363, 13.262, 6.069], [6.475, 10.971, 0.963], [2.893, 6.029, 2.422], [9.982, 5.228, 1.761], [13.121, 4.422, 7.622], [12.833, 7.822, 2.642], [7.253, 8.057, 9.194], [11.538, 10.273, 4.651], [0.59, 4.879, 12.153], [5.054, 7.678, 11.158], [3.95, 2.097, 7.906], [4.82, 10.112, 8.246]], "Te": [[13.354, 6.755, 11.657], [3.652, 7.102, 8.777], [10.501, 1.261, 1.284], [7.849, 1.791, 14.001], [4.629, 8.224, 1.891], [7.417, 13.443, 14.937], [14.519, 6.61, 0.704], [14.348, 2.919, 9.682], [2.286, 3.762, 6.312], [8.235, 6.487, 3.667], [4.932, 11.994, 3.623], [2.336, 10.656, 6.933], [12.231, 10.237, 9.792], [7.203, 9.408, 13.52], [2.13, 14.941, 8.426], [12.37, 5.939, 4.814], [11.257, 4.064, 13.663], [12.571, 14.825, 8.679], [6.163, 8.775, 5.72], [4.948, 4.494, 3.66], [5.789, 0.113, 10.694], [9.38, 2.718, 10.381], [0.775, 12.098, 9.894], [11.407, 1.812, 5.443], [7.673, 5.916, 0.225], [1.332, 10.733, 2.945], [9.989, 13.562, 10.932], [14.759, 6.688, 8.036], [2.351, 6.809, 13.293], [8.89, 10.337, 2.823], [13.602, 14.374, 14.754], [4.024, 10.341, 11.139], [2.364, 14.173, 13.215], [13.945, 9.67, 6.178], [7.867, 14.583, 3.969], [8.628, 14.968, 7.515], [10.77, 8.418, 14.67], [5.202, 4.262, 12.02], [6.623, 5.178, 7.975], [15.012, 13.717, 5.445], [2.434, 3.129, 0.173], [14.494, 10.283, 13.362], [0.77, 14.272, 1.549], [5.117, 0.444, 1.636], [9.282, 4.553, 7.587], [9.763, 8.722, 6.881], [10.934, 12.611, 6.076], [12.803, 11.719, 2.355], [3.897, 11.682, 14.82], [14.623, 2.876, 3.482], [7.882, 10.899, 9.815], [9.355, 7.28, 11.06], [2.663, 2.595, 11.222], [5.098, 0.946, 5.53], [1.754, 6.945, 4.893], [13.971, 13.818, 11.005], [5.661, 12.816, 7.676], [10.737, 14.829, 13.312], [14.203, 1.898, 13.785]]}}, "run_times": ["melt and quench on a learned NEP in LAMMPS, and an anneal on PET-MAD-S 1.6, 6 runs (100 atoms): 1,496 to 1,924 s each on 4 vCPUs (AMD EPYC).", "r²SCAN+rVV10 relaxation in VASP, 5 runs (100 atoms): 778 to 1,723 s each on 16 vCPUs (AMD EPYC, Intel Xeon).", "r²SCAN response to a field in VASP, 3 runs (100 atoms): 4,494 to 11,606 s each on 16 vCPUs (AMD EPYC, Intel Xeon).", "r²SCAN+rVV10 elastic constants in VASP, 5 runs (100 atoms): 714 to 1,560 s each on 16 vCPUs (AMD EPYC, Intel Xeon).", "HSE06 levels in VASP, 3 runs (100 atoms): 137 to 211 s each on 16 vCPUs (AMD EPYC, Intel Xeon).", "r²SCAN optical spectrum in VASP, 3 runs (100 atoms): 441 to 607 s each on 16 vCPUs (AMD EPYC, Intel Xeon).", "r²SCAN+rVV10 force constants in VASP (100 atoms): 509 s on 16 vCPUs (Intel Xeon)."]}